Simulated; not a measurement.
{"formula": "LuAlB4", "space_group": "Cmmm", "property": "plasma frequency and Fermi velocity", "method": {"name": "r²SCAN", "program": "The DFT code and BoltzTraP2 26.3.1", "known_error": "In our tests on 28 metals, its plasma frequencies missed the measured ones by 13% in the median and were mostly too high, most of all in the magnets Fe and FeSn, at 1.7 and 2.6 times the measured."}, "notes": ["BoltzTraP2 interpolated the bands from 5475 irreducible k-points. The sums over the Fermi surface are at 300 K, without spin–orbit coupling. The plasma frequency is Drude's, unscreened. All electrons are taken to have one mean free path λ, which isn't calculated. Correlations that make electrons heavier are left out."], "structure": {"cell": {"a": 7.262, "b": 9.248, "c": 3.49}, "sites": [["Lu", "4i", 0, 0.1998, 0], ["Al", "4g", 0.3198, 0, 0], ["B", "4h", 0.1209, 0, 0.5], ["B", "4j", 0, 0.4071, 0.5], ["B", "8q", 0.223, 0.3401, 0.5]], "relaxed_in": "r²SCAN", "starting_structure": "a measured one from the Crystallography Open Database"}, "values": {"plasma_frequency_eV": 4.3, "rms_fermi_velocity_1e5_m_per_s": 8.02, "resistivity_times_mean_free_path_1e-16_ohm_m2": 22.6, "lowest_plasma_frequency_eV": 3.09, "highest_plasma_frequency_eV": 5.82, "resistivity_times_mean_free_path_along_best_axis_1e-16_ohm_m2": 13.0, "resistivity_times_mean_free_path_along_worst_axis_1e-16_ohm_m2": 43.0}, "ground_state": {"method": "r²SCAN", "program": "dft", "energy_above_hull_meV_per_atom": 0, "magnetic_order": "none"}, "notes_on_the_results": {"notes": ["The plasma frequency is 5.82 eV along c, 3.49 along a and 3.09 along b, with a root mean square of 4.30. On their own k-mesh, these sums have 0.11 states per eV and atom at the Fermi level.", "The resistivity times λ is 13.0 × 10⁻¹⁶ Ω m² along c, 30.5 along a and 43.0 along b, with a harmonic mean of 22.6."]}, "run_times": {"this_property": ["r²SCAN single point with band energies, 13 runs (12 atoms, 384 k-points): from 9 s (bands at 300 k-points) to 22 s (bands at 1,368 k-points) on 16 vCPUs (AMD EPYC), summing to 3.0 min.", "BoltzTraP2, band interpolation and Boltzmann transport, 4 runs (12 atoms, 4 bands): from 8 s (118 irreducible k-points) to 26 s (1,991 irreducible k-points) on 4 vCPUs (AMD EPYC), summing to 54 s.", "BoltzTraP2, band interpolation and Boltzmann transport (12 atoms, 4 bands, 5,475 irreducible k-points): 93 s on 32 vCPUs (AMD EPYC).", "Together these used 1.7 vCPU-hours."]}}